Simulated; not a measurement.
{"formula": "La4MgTe7", "space_group": "Cm", "property": "orbital make-up of the electronic states", "method": {"name": "r²SCAN+rVV10, with Löwdin's projections of the states", "program": "our DFT code", "known_error": "In our tests on 61 crystals, our DFT code and VASP agreed within 0.05 eV on a centre and 1 point on a share nine times in ten, but another choice of orbitals often changes a share by 10 to 60% of itself, and typically moves a centre by 0.1 eV, or by 0.3 for an early metal's d and 0.7 for a metal's p."}, "notes": ["Our DFT code projects the states on free atoms' orbitals, made orthogonal by Löwdin's method, and our own script averages over energy, so counts and shares are approximate.", "A shell's centre is the mean energy of the middle 80% of its filled states, over all its element's atoms, and its marks are the means around their 10% and 90% points. Its count includes its share of the bonds, so a formally empty shell has one too.", "Energies are from the valence-band top, and states are counted down to −12 eV, or −17 for La 5d, Te 5s and Te 5p. A shell may have gaps between its marks, so its centre is a mean and needn't be a level. Weight in a distant band can pull a mark far out, and the centre too.", "The shares of the highest filled and the lowest empty state are means over any states that are degenerate with them. Those within 0.3 eV can differ, since a flatter band nearby can outweigh that state.", "The rest of the states lies in shells that aren't named, such as most elements' outer s, or in no orbital, as between the atoms. Most metals' empty p shells aren't projected on, so their neighbours' counts and shares take in part of that weight.", "The d shell of La is wide enough to take in part of the neighbours' states, so its weight in the filled states can be too high.", "The f shell of La is empty in the free atom, so its count is mixed in from other states, and its weight in the filled states depends much on the projection.", "r²SCAN puts the empty f levels of La too low, so their share of the lowest empty states can be too high.", "These states are calculated without spin–orbit coupling, which would split Te 5p.", "The remaining notes are on the crystal's structure and ground state.", "Without spin–orbit coupling, a narrow gap in r²SCAN+rVV10 of a compound of Sb, Te, Hg or Tl can be too wide as well as too narrow.", "With spin–orbit coupling a gap in r²SCAN+rVV10 is usually too narrow, so it needn't be nearer the real one than the gap without."], "caution": "The crystal's structure or ground state is in some doubt; see the notes after the results.", "values": {"filled_shells": {"La 5d": {"electrons_per_atom": 1.8, "centre_eV": null, "lower_mark_eV": null, "upper_mark_eV": -1.0}, "La 4f": {"electrons_per_atom": 0.2, "centre_eV": -1.35, "lower_mark_eV": -3.8, "upper_mark_eV": -0.5}, "Te 5s": {"electrons_per_atom": 1.7, "centre_eV": -10.38, "lower_mark_eV": -10.8, "upper_mark_eV": -9.8}, "Te 5p": {"electrons_per_atom": 4.6, "centre_eV": -2.0, "lower_mark_eV": -3.4, "upper_mark_eV": -0.8}}, "shares_within_0.3_eV_of_the_valence_band_top_percent": {"Te 5p": 83, "La 4f": 7, "La 5d": 6, "Te 5s": 1, "the rest": 3}, "shares_within_0.3_eV_of_the_conduction_band_bottom_percent": {"La 5d": 78, "Te 5p": 9, "La 4f": 7, "the rest": 6}, "shares_of_the_highest_filled_state_percent": {"Te 5p": 84, "La 4f": 8, "La 5d": 5, "the rest": 2}, "shares_of_the_lowest_empty_state_percent": {"La 5d": 80, "Te 5p": 9, "La 4f": 5, "the rest": 6}}, "structure": {"cell": {"a": 14.666, "b": 4.437, "c": 13.21, "beta": 105.39}, "sites": [["La", "2a", 0, 0, 0], ["La", "2a", 0.1027, 0, 0.4503], ["La", "2a", 0.3085, 0, 0.2224], ["La", "2a", 0.6946, 0, 0.8117], ["Mg", "2a", 0.8714, 0, 0.5808], ["Te", "2a", 0.0287, 0, 0.7722], ["Te", "2a", 0.2691, 0, 0.6629], ["Te", "2a", 0.3359, 0, 0.9658], ["Te", "2a", 0.4631, 0, 0.4903], ["Te", "2a", 0.6614, 0, 0.0648], ["Te", "2a", 0.7305, 0, 0.3725], ["Te", "2a", 0.964, 0, 0.2241]], "relaxed_in": "r²SCAN+rVV10", "starting_structure": "a calculated one from the Alexandria database"}, "ground_state": {"method": "r²SCAN+rVV10", "program": "our DFT code", "energy_above_hull_meV_per_atom": 63, "magnetic_order": "none"}, "notes_on_the_results": {"notes": ["Part of La 5d lies far down, among the s bands, which pull its lower mark down to −8.9 eV, and can pull its centre too, which comes out at −2.69 eV, so neither is given as a value.", "The remaining notes are on the crystal's structure and ground state.", "The crystal's relaxation moved far from the starting structure."]}, "run_times": {"this_property": ["Our DFT code, r²SCAN+rVV10 single point with density of states (12 atoms, 147 k-points, 845-point k-mesh for the density of states): 2.2 min on 16 vCPUs (AMD EPYC)."]}}